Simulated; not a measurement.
{"what": "Modifying a surface, as before an etch: added S, on bare Rh(111)", "coverage": "6 S atoms in the cell, which is 8.0 per nm², or 1/2 for each (1×1) cell of the unreconstructed face", "series": "The coverage changes, through 1, 3, 4, 6, 9 and 12 in the cell.", "method": "Plane-wave PAW DFT in our DFT code, with a smooth cutoff centred on 570 eV, a shifted 4×4 mesh, a dipole correction, and Gaussian smearing of 0.2 eV, extrapolated to zero. Slabs and gases were relaxed in r²SCAN+rVV10. RPBE and rev-vdW-DF2 are single points on the r²SCAN+rVV10 structures and lattice, and of those only rev-vdW-DF2 has dispersion. The cell keeps the untreated lattice, so a modified layer can be strained. Energies have no zero-point, thermal or spin–orbit terms, and none is a barrier. Each slab's energy had a search for lower electronic states, spin-polarised ones included. Each gas is the lowest of a few shapes, in each functional's own lowest spin, which needn't be the measured ground state.", "starting_surface": "Rh₆₀, over 74.6 Å². The slab was cut from the bulk crystal, with 5 atomic layers. The lowest 2 are held at the bulk's places.", "search": "Basin hopping with short anneals, on the learned potentials PET-MAD-XS and PET-MAD-S (1.6), which have no spin, tried 11,317 structures, with the added atoms on the surface, in its bonds and beneath it. From the lowest, 200 more were tried on another learned potential. The lowest structures at a lower coverage (repeated at other sites) and with other added elements were also tried here, first on a learned potential. The surface's own atoms could move, but none was added or lost. A structure didn't count if a molecule had come off, if two like added atoms had bonded, if one lay among the held atoms, or if it stood over 6 Å above the starting top. DFT calculated 18 of them and relaxed 7, with PET-MAD-S choosing the optimiser's steps. The lowest in this cell needn't be the real surface's form, nor one that it can reach.", "known_errors": "This kind's check against measurements passed for structures, and missed for energies and levels. In r²SCAN+rVV10, 25 bond lengths of adatoms on metals, Si and Ge were off by a mean 1.3% (0.03 Å), and the commonest site was right in all 30 layers, though for I on Ni(100) the lowest structure was a rebuilt one, and not the measured overlayer. It overbound H, O, Cl and I on metals by a mean 12% of the bond to the free atom (0.41 eV in 14 cases, against a mark of 8%), and by 28% in the four with a halogen. On those 14, rev-vdW-DF2 erred by 12% and RPBE by 5%. They take the lowest calculated coverage, which can be below the measured one. In r²SCAN+rVV10, eight changes of a work function, ionisation energy or electron affinity were off by a mean 38% (0.51 eV, against a mark of 25%), and 11 of 12 measured signs were right. The largest error was 87% (2.6 eV), for O on diamond, where the search found a rebuilt layer that the real surface needn't have. Against nine measured enthalpies of reactions among main-group gases, the bare electronic energies were off by a mean 2% (0.16 eV) in r²SCAN+rVV10, 8% in RPBE, 5% in rev-vdW-DF2 and 2% in HSE06. Against four of tungsten's fluorides, which also lack spin–orbit coupling, r²SCAN+rVV10 overbound by a mean 7% (0.9 eV). Removal energies haven't been checked against measurements, and aren't etch rates. They can jump by several eV between coverages, with how well the hole heals. Of about 1,600 whose remaining atoms another calculation also reached, a fifth were over 10% lower with the rest in its lowest known form. RPBE's removal energies can be far below the others'. In one test each on Si, TiN and HfO₂, relaxing the slabs in RPBE at its own volume raised them by 1, 5 and 19% (up to 0.65 eV), which closed under a fifth of that difference. A second search, twice as hard and from another seed, ended over 0.05 eV a cell above or below the first in 3 of 78 plain overlayers, and in 33 of 76 rebuilt layers. Those 33 differed by a median 3% of the mean reaction energy (0.04 eV), and four by over 10%. On the same structures and one k-point, VASP differed from our DFT code by a mean 0.7% in both 173 reaction energies (0.01 eV) and 100 removal energies (0.03 eV).", "doubts": ["Some of these results are doubtful; see the notes after them."], "lowest_structure_in_r²SCAN+rVV10": "The added atoms lie on the surface, and break none of its back bonds.", "reaction_energies_eV (negative is downhill)": [{"reaction": "1/2 S₂(g) → S(surface)", "mean_from_the_starting_surface": {"r²SCAN+rVV10": -2.71, "RPBE": -1.93, "rev-vdW-DF2": -2.55}, "methods_on_its_sign": "they agree", "mean_from_4_to_6_in_the_cell": {"r²SCAN+rVV10": -1.65, "RPBE": -0.88, "rev-vdW-DF2": -1.54}}, {"reaction": "S(g) → S(surface)", "mean_from_the_starting_surface": {"r²SCAN+rVV10": -5.14, "RPBE": -4.27, "rev-vdW-DF2": -5.01}, "methods_on_its_sign": "they agree"}, {"reaction": "H₂S(g) → S(surface) + H₂(g)", "mean_from_the_starting_surface": {"r²SCAN+rVV10": -1.89, "RPBE": -1.17, "rev-vdW-DF2": -1.78}, "methods_on_its_sign": "they agree"}], "taking_off_an_atom": {"about": "The energy to take one atom of the surface into the gas, alone or with ligands from within 5 Å. PET-MAD-S ranked up to 12 unlike atoms that have enough within that reach, mostly with only their own and the nearest others, and DFT relaxed what the easiest of those left behind. That had no further search, so each value is an upper bound on its reaction's energy in this cell. A lone atom was taken from a modified site. Bonds and moves are net changes, since a like atom can drop into the hole. Only these products were tried.", "from_this_surface": [{"leaves_as": "Rh(g)", "its_unpaired_electrons_in_r²SCAN+rVV10": 3, "energy_eV": {"r²SCAN+rVV10": 6.81, "RPBE": 5.74, "rev-vdW-DF2": 7.05}, "methods_on_the_sign": "they agree", "bonds_cut": {"Rh–Rh": 9, "Rh–S": 1}, "net_bonds_gained_by_the_rest": {"Rh–S": 1}, "atoms_tried": 4, "largest_move_of_the_rest_Å": 1.01, "doubts": ["Some of these results are doubtful; see the notes after them."], "notes_on_the_results": {"doubts": ["It's magnetic in r²SCAN+rVV10 (5.5 μB over all atoms) but hardly or not at all in RPBE, so that may be r²SCAN's known excess of magnetism."]}}], "from_the_starting_surface": [{"leaves_as": "Rh(g)", "its_unpaired_electrons_in_r²SCAN+rVV10": 3, "energy_eV": {"r²SCAN+rVV10": 7.18, "RPBE": 6.11, "rev-vdW-DF2": 7.41}, "methods_on_the_sign": "they agree", "bonds_cut": {"Rh–Rh": 9}, "atoms_tried": 1, "largest_move_of_the_rest_Å": 0.04, "doubts": ["Some of these results are doubtful; see the notes after them."], "notes_on_the_results": {"doubts": ["It's magnetic in r²SCAN+rVV10 (10.7 μB over all atoms) but hardly or not at all in RPBE, so that may be r²SCAN's known excess of magnetism.", "In r²SCAN+rVV10 the program warned of: unconfirmed state.", "In RPBE the program warned of: unconfirmed state.", "In rev-vdW-DF2 the program warned of: unconfirmed state."]}}]}, "the_modified_layer": {"about": "All in r²SCAN+rVV10, as means over each group. For the surface's own atoms, two numbers are the values before and after the modification. Bonds are judged by distance. A back bond joins two of the starting surface's atoms, other than H and terminal groups, and counts as broken once it's 25% longer or another atom has gone into it. ICOHP (more negative for a stronger covalent bond, and not a bond energy) and the bond order ICOBI come from our DFT code's own, still provisional projection, and compare only between bonds of the same elements. Bader's charges are left out where their basins are in doubt. Löwdin's depend on the projection, and show only trends.", "added_atoms": [{"atoms": "4 S, bonded to 3 Rh, in an fcc hollow", "height_over_those_Å": 1.6, "Bader_charge_e": -0.23, "Löwdin_charge_e": -0.07, "S–Rh": {"length_Å": 2.249, "range_Å": [2.22, 2.29], "ICOHP_eV": -3.2, "ICOBI": 0.53}}, {"atoms": "2 S, bonded to 3 Rh, in an hcp hollow", "height_over_those_Å": 1.62, "Bader_charge_e": -0.23, "Löwdin_charge_e": -0.08, "S–Rh": {"length_Å": 2.249, "range_Å": [2.21, 2.27], "ICOHP_eV": -3.2, "ICOBI": 0.52}}], "lowest_and_highest_added_atom_over_the_starting_top_Å": [1.71, 1.74], "mean_distance_to_the_nearest_like_added_atom_Å": {"S": 3.01}, "the_surface's_atoms": [{"atoms": "6 Rh, bonded to 1 S of the added atoms", "rise_Å": -0.01, "Bader_charge_e": [-0.05, 0.09], "change_of_Löwdin_charge_e": 0.1, "size_of_the_Hirshfeld_moment_μB": [0.26, 0.01], "back_bonds_an_atom": {"before": 9.0, "kept": 9.0}, "kept_back_bonds": {"to": "Rh", "length_Å": [2.668, 2.673], "ICOHP_eV": [-1.27, -1.16], "ICOBI": [0.255, 0.218]}}, {"atoms": "6 Rh, bonded to 2 S of the added atoms", "rise_Å": 0.2, "Bader_charge_e": [-0.05, 0.17], "change_of_Löwdin_charge_e": 0.18, "size_of_the_Hirshfeld_moment_μB": [0.26, 0.01], "back_bonds_an_atom": {"before": 9.0, "kept": 9.0}, "kept_back_bonds": {"to": "Rh", "length_Å": [2.668, 2.726], "ICOHP_eV": [-1.27, -1.03], "ICOBI": [0.255, 0.197]}}], "broken_back_bonds_in_the_cell": 0, "the_cell's_net_and_summed_absolute_moments_μB": {"before": [8.81, 10.3], "after": [3.17, 5.5], "note": "4.3 of that last sum lies on the held atoms at the slab's back, and not in the modified layer."}}, "levels_eV": {"work_function_before_and_after": {"r²SCAN+rVV10": [5.24, 5.02], "RPBE": [4.99, 4.75], "rev-vdW-DF2": [5.44, 5.04]}, "its_change": {"r²SCAN+rVV10": -0.22, "RPBE": -0.24, "rev-vdW-DF2": -0.4}}, "other_structures": {"others_that_r²SCAN+rVV10_relaxed_to_within_0.01_to_0.2_eV_a_cell": 5, "some_with_other_sites_or_bonds (which needn't be the next lowest)": [{"r²SCAN+rVV10_energy_above_this_one_eV_a_cell": 0.09, "added_atoms": "4 S bonded to 3 Rh, in an hcp hollow; 2 S bonded to 3 Rh, in an fcc hollow. Broken bonds of the surface's own: 0."}]}, "structure": {"about": "Relaxed in r²SCAN+rVV10, in Cartesian Å, and without its 36 deepest atoms.", "cell": [[9.279, 0.0, 0.0], [-4.639, 8.036, 0.0], [0.0, 0.0, 28.0]], "added": ["S 2.34 1.52 12.44", "S 0.02 5.54 12.44", "S 9.11 0.07 12.44", "S 6.79 4.09 12.44", "S 5.55 1.10 12.41", "S 3.23 5.12 12.41"], "others": ["Rh -3.06 7.99 10.96", "Rh -0.75 3.97 10.96", "Rh 1.58 5.33 10.86", "Rh 3.90 1.31 10.86", "Rh 3.87 6.65 10.86", "Rh 6.19 2.63 10.86", "Rh -0.78 6.68 10.71", "Rh 1.53 2.66 10.71", "Rh -3.07 5.36 10.71", "Rh -0.75 1.34 10.71", "Rh 1.57 7.99 10.64", "Rh 3.89 3.97 10.64", "Rh -3.87 6.70 8.57", "Rh -1.55 2.69 8.57", "Rh 3.09 0.00 8.57", "Rh 0.77 4.02 8.57", "Rh 5.42 4.01 8.53", "Rh 3.10 8.03 8.53", "Rh 0.78 6.68 8.53", "Rh 3.10 2.67 8.53", "Rh 0.77 1.34 8.52", "Rh -1.54 5.35 8.52", "Rh 5.42 1.33 8.52", "Rh 3.10 5.35 8.52"]}, "notes_on_the_results": {"doubts": ["It's magnetic in r²SCAN+rVV10 (5.5 μB over all atoms) but hardly or not at all in RPBE, so that may be r²SCAN's known excess of magnetism.", "Of the starting surface: It's magnetic in r²SCAN+rVV10 (10.3 μB over all atoms) but hardly or not at all in RPBE, so that may be r²SCAN's known excess of magnetism."]}, "run_times": ["r²SCAN+rVV10 relaxation of the starting surface in our DFT code, with other functionals' single points (60 atoms): 2,460 s on 16 vCPUs (AMD EPYC).", "r²SCAN+rVV10 relaxations of a gas in our DFT code, with other functionals' single points, 5 runs (1 to 3 atoms): 29 to 671 s each on 8 vCPUs (AMD EPYC).", "relaxations with the treatment undone, on the learned potential PET-MAD-S (1.6): 22 s on 32 vCPUs (Intel Xeon).", "r²SCAN+rVV10 relaxations of the surfaces that products leave behind, in our DFT code, with other functionals' single points, 2 runs (59 to 65 atoms): 1,596 to 3,562 s each on 32 vCPUs (AMD EPYC, Intel Xeon).", "basin hopping on the learned potentials PET-MAD-XS and PET-MAD-S (1.6), 2 runs (66 atoms): 767 to 989 s each on 16 vCPUs (AMD EPYC, Intel Xeon).", "random changes to structures, with no calculation: 8 s on 4 vCPUs (AMD EPYC).", "relaxations with a learned potential, and not DFT, 3 runs (66 atoms): 1 to 19 s each on one shared H100.", "r²SCAN+rVV10 relaxations of a coverage's candidates in our DFT code, with other functionals' single points (66 atoms): 11,322 s on 32 vCPUs (AMD EPYC)."]}